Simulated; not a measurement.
{"formula": "Ba5Sb2AsO", "space_group": "Cmc2_1", "property": "effective masses", "method": {"name": "r²SCAN+rVV10 without spin–orbit coupling or phonons, as the bare bands' conductivity masses, averaged over each edge's carriers at 300 K", "program": "The DFT code and BoltzTraP2 26.3.1", "known_error": "We have no test on magnets, whose masses depend strongly on the functional."}, "notes": ["A carrier's mass is the harmonic mean over directions.", "The distance to the next band is the least at one k-point, among the states within 0.1 eV of the edge.", "The masses are averaged over magnetic domains.", "Spin–orbit coupling on its heavy atoms can change the masses markedly.", "The moments are held in their order, which a real crystal may have lost at 300 K. Another order, even of nearly the same energy, can halve or double a heavy mass.", "The remaining notes are on the crystal's structure and ground state.", "r²SCAN+rVV10 can choose the wrong magnetic order, or give one to a crystal that really has none."], "caution": "The crystal's structure or ground state is in some doubt; see the notes after the results.", "structure": {"cell": {"a": 5.092, "b": 19.444, "c": 12.717}, "sites": [["Ba", "4a", 0, 0.0465, 0], ["Ba", "4a", 0, 0.1385, 0.2817], ["Ba", "4a", 0, 0.142, 0.6629], ["Ba", "4a", 0, 0.2396, 0.9478], ["Ba", "4a", 0, 0.4976, 0.2319], ["Sb", "4a", 0, 0.3262, 0.6031], ["Sb", "4a", 0, 0.4143, 0.9763], ["As", "4a", 0, 0.3425, 0.3431], ["O", "4a", 0, -0.0149, 0.6953]], "relaxed_in": "r²SCAN+rVV10", "starting_structure": "a calculated one from the Alexandria database"}, "values": {"electron_mass_mₑ": 2.4, "electron_masses_by_direction_mₑ": {"along c": 0.93, "along a": 8.8, "along b": 12}, "electron_density_of_states_mass_mₑ": 5.4, "effective_density_of_conduction_states_at_300_K_per_cm3": 3.2e+20, "distance_to_the_next_conduction_band_of_its_spin_eV": 0.0, "hole_mass_mₑ": 1.3, "hole_masses_by_direction_mₑ": {"along c": 0.53, "along a": 3.1, "along b": 7.0}, "hole_density_of_states_mass_mₑ": 2.4, "effective_density_of_valence_states_at_300_K_per_cm3": 9.3e+19, "distance_to_the_next_valence_band_of_its_spin_eV": 0.0}, "ground_state": {"method": "r²SCAN+rVV10", "program": "dft", "energy_above_hull_meV_per_atom": 78, "magnetic_order": "antiferromagnetic"}, "notes_on_the_results": {"notes": ["The magnetic cell is twice as large as the crystal's primitive cell. That folds the bands, so the next band can be the same one, brought from another wavevector.", "The interpolation failed our checks on a uniform k-mesh of 48 points, so these masses are from one of 126, with any finer points near the band edges.", "The remaining notes are on the crystal's structure and ground state.", "The crystal's relaxation moved far from the starting structure.", "In r²SCAN+rVV10, a gap as narrow as this crystal's is often half the real one, or less."]}, "run_times": {"this_property": ["r²SCAN+rVV10 single point with band energies, 16 runs (36 atoms, 72 k-points, spin-polarised): from 2.3 min (bands at 1 k-point) to 20 min (bands at 369 k-points) on 16 vCPUs (AMD EPYC), summing to 3.5 h.", "BoltzTraP2, band interpolation and Boltzmann transport (36 atoms, 12 bands, 584 irreducible k-points): 8 s on 4 vCPUs (AMD EPYC).", "BoltzTraP2, band interpolation and Boltzmann transport (36 atoms, 12 bands, 1,786 irreducible k-points): 40 s on 32 vCPUs (AMD EPYC).", "Together these used 56 vCPU-hours."]}}